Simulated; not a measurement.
{"formula": "Ba2LaIr3O12", "space_group": "R-3m", "property": "relaxed structure and formation energy", "method": {"name": "r²SCAN", "program": "Our DFT code, and our DFT code for spin–orbit coupling, in r²SCAN's locally collinear form", "known_error": "On oxides and halides in our tests, it missed measured formation enthalpies by 0.07 eV per atom and volumes by 1% on average. Its competing phases and elements may have used any of our builds. Put on one zero, their energies agreed within 0.13 meV per atom in nine of ten, but about one magnetic run in fifty ended in another state."}, "notes": ["A learned potential took the relaxation's first steps, and DFT finished it. No distortion of lower symmetry was looked for, except any that an order of spins or orbitals brings, so the crystal may be unstable against one.", "The values with spin–orbit coupling rest on a further run, with no atom moved and the spins started along c. All the others leave it out. In our tests on six compounds, our DFT code and VASP differed by 0.01 eV per atom on average in the coupling's effect on the formation energy.", "The hull is built from a list of measured and predicted phases of these elements, in the same method. Most of those were relaxed by a learned potential and then loosely by DFT, which in a few left the potential's cell as it was.", "In our tests the cohesive energies of 22 transition metals missed by 0.4 eV per atom on average, and a compound carries its elements' errors in proportion.", "A label such as O1 counts that element's sites, in the structure's order.", "The formation energy is relative to bcc Ba, double hcp La, fcc Ir and O₂ molecules.", "Our list of phases has no other structure of this formula, so none was compared.", "Its two gaps alone don't show whether spin–orbit coupling has inverted the bands.", "Without a U, r²SCAN can turn an insulating oxide or halide with moments into a metal.", "The magnetic orders were compared without spin–orbit coupling, which is strong on Ir, and can change which is lowest.", "r²SCAN can give a metal moments that are too large, or that the real one lacks, and can choose the wrong order."], "caution": "Some of these results are doubtful; see the notes after them.", "structure": {"cell": {"a": 7.261, "c": 16.452}, "sites": [["Ba", "6c", 0, 0, 0.3903], ["La", "3a", 0, 0, 0], ["Ir", "9d", 0.5, 0, 0.5], ["O", "18h", 0.13, 0.87, 0.1396], ["O", "18h", 0.1401, 0.8599, 0.7215]], "relaxed_in": "r²SCAN", "before_relaxation": {"source": "a calculated one from the Alexandria database", "space_group": "R-3m", "cell": {"a": 7.369, "c": 16.577}, "sites": [["Ba", "6c", 0, 0, 0.3893], ["La", "3a", 0, 0, 0], ["Ir", "9d", 0.5, 0, 0.5], ["O", "18h", 0.137, 0.863, 0.1513], ["O", "18h", 0.1501, 0.8499, 0.7195]]}}, "values": {"formation_energy_eV_per_atom": -1.762, "energy_above_hull_meV_per_atom": 42, "cohesive_energy_eV_per_atom": 5.29, "band_gap_eV": 0.0, "states_at_fermi_level_per_eV_per_atom": 0.16, "unenhanced_sommerfeld_coefficient_mJ_per_K2_per_mol_of_atoms": 0.38, "density_g_per_cm3": 7.84, "volume_Å3_per_atom": 13.91, "magnetic_order": "antiferromagnetic", "kind_of_order_is_decided_in_this_method": true, "net_moment_μB_per_formula_unit": 0.0, "formation_energy_with_spin_orbit_eV_per_atom": -1.781, "band_gap_with_spin_orbit_eV": 0.17, "dimensions_of_bonding": 3, "is_polar": false, "nearest_neighbours_Å": {"Ir–O": 1.87, "Ba–O": 2.55, "La–O": 2.59}, "neighbours": {"Ba": "6 O (3 at 2.55 and 3 at 2.90 Å) [distorted BaO₆ trigonal prism; 3 more O at 3.41 Å]", "La": "12 O (6 at 2.59 and 6 at 2.82 Å) [distorted LaO₁₂ icosahedron]", "Ir": "6 O (2 at 1.87 and 4 at 1.96 Å) [IrO₆ octahedron, angles 84 to 96°]", "O1": "2 Ir at 1.96 Å (136° apart), 1 La at 2.82 Å and 1 Ba at 2.90 Å", "O2": "1 Ir at 1.87 Å, 1 Ba at 2.55 Å and 1 La at 2.59 Å"}, "shortest_distances_of_other_pairs_Å": {"La–Ir": 3.45, "Ba–Ba": 3.61, "Ir–Ir": 3.63}, "lowest_mixture_of_other_formulas": [{"formula": "Ba4Ir6O19", "space_group": "I23", "share_of_atoms": 0.564, "formation_energy_eV_per_atom": -1.574, "structure_is_by_analogy": true}, {"formula": "La2IrO6", "space_group": "P2_1/c", "share_of_atoms": 0.25, "formation_energy_eV_per_atom": -2.475, "structure_is_from": "Alexandria"}, {"formula": "Ba3Ir2O9", "space_group": "R-3c", "share_of_atoms": 0.156, "formation_energy_eV_per_atom": -1.912, "structure_is_from": "Alexandria"}, {"formula": "O2", "space_group": "C2/m", "share_of_atoms": 0.031, "formation_energy_eV_per_atom": -0.028, "structure_is_from": "the Materials Project"}], "energy_above_that_mixture_meV_per_atom": 42}, "notes_on_the_results": {"notes": ["The states at the Fermi level are averaged over about 0.1 eV. Its bands overlap so little that this average may be what gives it most of them, so they and the Sommerfeld coefficient are only rough.", "Through its 6 O, Ba shares edges with 3 La, and corners with 9 Ir. Through its 12 O, La shares faces with 6 Ir, and edges with 6 Ba. Through its 6 O, Ir shares faces with 2 La, and corners with 6 Ba and 4 Ir (Ir–O–Ir 136°).", "Any gap is under 0.05 eV, as the valence and conduction bands touch or nearly do. They are at most 0.02 eV apart.", "The run with the coupling has a gap of 0.17 eV, and the ground state has none without it, where one under 0.05 eV counts as none.", "With spin–orbit coupling, Ir's spin density can point many ways within each atom, and r²SCAN has no unique form for that. The run with it takes the locally collinear form, which follows the spin's direction at each point. The gap and Ir's spin can depend strongly on that choice, and on the code. The projected form, which is our DFT code's default and takes only the spin along one axis, tends to give narrower gaps, and the multicollinear form wider ones. None is known to be the most accurate. We haven't tested this form's energies or densities of states against another code."]}, "run_times": {"relaxation_and_ground_state": ["The learned potential PET-MAD, first guess at the structure, which DFT may not use (18 atoms): 14 s on 4 vCPUs (AMD EPYC).", "Our DFT code, r²SCAN single point, 4 runs (18 atoms): from 11 s (5×5×5 k-mesh, light settings) to 20 s (128 k-points, spin-polarised, light settings) on 4 vCPUs (AMD EPYC), summing to 68 s.", "Our DFT code, r²SCAN single point, 10 runs (spin-polarised): from 9 s (36 atoms, 64 k-points, light settings) to 2.0 min (36 atoms, 256 k-points) on 16 vCPUs (AMD EPYC), summing to 5.1 min.", "Our DFT code, r²SCAN relaxation, 3 runs (spin-polarised): from 20 s (18 atoms, 175 k-points, 7 steps) to 65 s (36 atoms, 75 k-points, 6 steps) on 16 vCPUs (AMD EPYC), summing to 2.1 min.", "Our DFT code, r²SCAN single point with band energies, 2 runs (36 atoms, 256 k-points, spin-polarised): 41 s (bands at 15 k-points) and 76 s (bands at 70 k-points) on 16 vCPUs (AMD EPYC).", "Our DFT code, r²SCAN single point with band energies (36 atoms, 49 k-points, bands at 9 k-points, with the density of states on a finer mesh, spin-polarised): 60 s on 16 vCPUs (Intel Xeon).", "Our DFT code, r²SCAN+SOC single point with band energies (36 atoms, 49 k-points, bands at 9 k-points, with a search for the band edges over many further k-points, with the density of states on a finer mesh): 7.2 min on 16 vCPUs (Intel Xeon).", "Together these used 4.7 vCPU-hours."]}}